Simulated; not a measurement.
{"formula": "CaBiTaO6", "space_group": "P-31c", "property": "spin–orbit splittings at the band edges", "method": {"name": "r²SCAN with spin–orbit coupling", "program": "dft", "known_error": "In our tests on 11 semiconductors with no atom heavier than tellurium, r²SCAN's split-off energies were typically 5% under the measured ones (in Carrier and Wei, arXiv:cond-mat/0403409), while its gaps are usually too narrow, and its spin splittings have had only one test against measurement (Sakano et al., arXiv:1205.3005)."}, "notes": ["The bands, and so the gap, were made self-consistent with spin–orbit coupling, with no atom moved.", "The crystal has an inversion, which with time reversal keeps every level twofold, so no band's spins are split.", "Coordinates of k are in the reciprocal axes of the conventional cell.", "The remaining notes are on the crystal's structure and ground state.", "The gap in r²SCAN is typically 20 to 30% too narrow, by our tests."], "values": {"r²SCAN_gap_without_the_coupling_eV": 2.19, "r²SCAN_gap_with_the_coupling_eV": 2.22, "valence_top_at": "near k = (0.67, −0.33, 0.42)", "conduction_bottom_at": "Γ", "valence_spin_splitting_meV": 0, "valence_spin_splitting_coefficient_α_eV_Å": 0, "conduction_spin_splitting_meV": 0, "conduction_spin_splitting_coefficient_α_eV_Å": 0}, "structure": {"cell": {"a": 5.43, "c": 9.923}, "sites": [["Ca", "2b", 0, 0, 0], ["Bi", "2c", "1/3", "2/3", 0.25], ["Ta", "2d", "2/3", "1/3", 0.25], ["O", "12i", 0.0148, 0.3746, 0.6383]], "relaxed_in": "r²SCAN", "starting_structure": "a calculated one from the Alexandria database"}, "ground_state": {"method": "r²SCAN", "program": "dft", "energy_above_hull_meV_per_atom": 100, "magnetic_order": "none"}, "notes_on_the_results": {"notes": ["Without the coupling, neither edge is a threefold level that lies clear of the other bands, so no split-off energy is given."]}, "run_times": {"this_property": ["r²SCAN+SOC single point with band energies (18 atoms, 48 k-points, with a search for the band edges over many further k-points): 17 s on 16 vCPUs (AMD EPYC)."]}}